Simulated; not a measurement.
{"material": "monolayer h-BN on Sn(100)", "family": "monolayer boron nitride on conductors", "design": {"channel": "h-BN", "contact": "Sn", "face": null}, "system": "monolayer h-BN on Sn(100)", "channel": "h-BN", "contact": "Sn", "contact_structure": "white tin", "contact_face": "(100)", "method": "One unstrained sheet on a slab of the contact, relaxed in r²SCAN+rVV10 by our DFT code, with 0.1 eV of Gaussian smearing, from a structure that the learned potential PET-MAD had chosen and relaxed. The free sheet's HSE06 band edges, with spin–orbit shifts from r²SCAN in VASP, are placed by the electrostatic potential at the sheet's innermost atoms. The values are the cells' weighted mean.", "check_against_measurements": {"summary": "Against published spectra on nine clean conductors (graphite, and faces of Cu, Ni, Pt, Ir, Rh and Ru, such as those of Fernandez et al.), the hole barriers were all too low, by 0.49 eV on average. The change from one contact to another was 0.40 eV off (root mean square), against 0.93 for predicting no change, or 0.39 against 0.52 without Ni. Rh counts at the upper of its two bands, and Ru at an upper band that was read by eye from a figure of Brugger et al. (2008). With the value that they state, the change is 1.14 eV off, against 1.44. A tenth measured contact gave no result. The other properties, the metallic compounds and the layered conductors but graphite weren't compared. These figures are from single relaxations, with no second start close to the contact.", "properties": {"hole barrier": {"bar": "missed, with an error in a change of 1.14 eV if Ru counts at its source's own value, against a bar of 0.40 and 1.44 for predicting no change, though the least resolved change rests on the 0.40 eV that its upper band gives", "least_change_taken_as_resolved": "0.4 eV"}}}, "known_limit": "A grown sheet's large moiré, with its tightly and loosely bound regions, isn't represented. Free h-BN's calculated conduction edge lies at Γ and near the vacuum level, so it is probably a diffuse state outside the sheet, which a contact would move. It was shifted rigidly all the same. The barrier to the sheet's own band at K is about 0.5 eV higher.", "limits": "This is an ideal, clean and static contact to an undoped sheet, unlike a metal that is evaporated straight onto one. The free sheet's edges are moved rigidly, which leaves out the contact's screening of the gap and the mixing of their states. Barriers read from transistors can be far lower. Only pure Fe, Co and Ni have spin, and no charge density wave is looked for, though a contact's free top layer can relax into one. The sheet can shift one thin slab's work function by up to about 0.3 eV.", "definitions": "The electron barrier is the sheet's conduction edge less the Fermi level, and the hole barrier the Fermi level less its valence edge. The spacing is between the two facing planes of atoms. The work of separation parts the two without letting either relax.", "free_sheet": {"structure": "honeycomb", "lattice_A": [2.499, 2.499], "ionisation_energy_eV": 6.576, "electron_affinity_eV": 0.955}, "values": {"electron_barrier_eV": 2.775, "hole_barrier_eV": 2.845, "work_function_of_slab_underside_eV": 4.182, "vacuum_level_change_on_adding_sheet_eV": -0.385, "rigid_work_of_separation_J_per_m2": 0.291, "spacing_between_outer_planes_A": 3.677}, "cells": [{"contact_thickness": "4 planes", "contact_strains": [0.0109, -0.018], "area_A2": 91.97, "weight": 0.5, "values": {"electron_barrier_eV": 2.729, "hole_barrier_eV": 2.892, "work_function_of_slab_underside_eV": 4.105, "vacuum_level_change_on_adding_sheet_eV": -0.359, "rigid_work_of_separation_J_per_m2": 0.292, "spacing_between_outer_planes_A": 3.673}, "largest_force_eV_per_A": 0.031, "structure_from_learned_potential": {"cell_A": [[-1.25, 6.494, 0.0], [-13.747, -2.165, 0.0], [0.0, 0.0, 26.281]], "symbols": ["B", "N", "B", "N", "B", "N", "B", "N", "B", "N", "B", "N", "B", "N", "B", "N", "B", "N", "B", "N", "B", "N", "B", "N", "B", "N", "B", "N", "B", "N", "B", "N", "B", "N", "Sn", "Sn", "Sn", "Sn", "Sn", "Sn", "Sn", "Sn", "Sn", "Sn", "Sn", "Sn", "Sn", "Sn", "Sn", "Sn", "Sn", "Sn", "Sn", "Sn", "Sn", "Sn", "Sn", "Sn", "Sn", "Sn", "Sn", "Sn", "Sn", "Sn", "Sn", "Sn", "Sn", "Sn", "Sn", "Sn", "Sn", "Sn", "Sn", "Sn"], "positions_A": [[-13.588, 0.221, 19.269], [-13.586, 1.664, 19.27], [-14.834, 2.386, 19.276], [-14.835, 3.83, 19.275], [-11.086, 0.222, 19.268], [-11.087, 1.664, 19.264], [-12.337, 2.384, 19.27], [-12.336, 3.828, 19.273], [-13.585, 4.551, 19.274], [-13.586, 5.994, 19.268], [-8.585, 0.222, 19.275], [-8.587, 1.665, 19.27], [-9.838, 2.386, 19.266], [-9.837, 3.829, 19.267], [-11.086, 4.55, 19.273], [-11.085, 5.994, 19.276], [-6.087, 0.22, 19.276], [-6.087, 1.664, 19.281], [-7.337, 2.386, 19.273], [-7.338, 3.829, 19.268], [-8.588, 4.549, 19.271], [-8.587, 5.993, 19.274], [-3.59, 0.22, 19.274], [-3.588, 1.664, 19.276], [-4.837, 2.386, 19.281], [-4.838, 3.83, 19.278], [-6.089, 4.551, 19.271], [-6.088, 5.993, 19.269], [-1.09, 0.222, 19.27], [-1.09, 1.664, 19.267], [-2.339, 2.385, 19.276], [-2.338, 3.829, 19.281], [-3.587, 4.551, 19.28], [-3.589, 5.994, 19.274], [0.319, -0.093, 15.682], [-2.674, 0.774, 15.683], [-5.684, 1.64, 15.684], [-8.677, 2.505, 15.688], [-11.673, 3.372, 15.688], [-4.716, 4.425, 15.679], [-7.707, 5.291, 15.683], [-9.466, -0.337, 15.676], [-12.462, 0.53, 15.683], [-1.715, 3.561, 15.681], [-14.37, 1.082, 12.883], [-3.623, 4.112, 12.883], [-6.622, 4.978, 12.883], [-8.372, -0.65, 12.883], [-11.371, 0.216, 12.883], [-3.748, 1.082, 12.882], [-6.747, 1.947, 12.882], [-9.746, 2.813, 12.882], [-12.746, 3.679, 12.882], [-0.749, 0.216, 12.882], [-14.994, 4.329, 9.901], [-2.996, 0.865, 9.901], [-5.996, 1.731, 9.901], [-8.995, 2.597, 9.901], [-11.994, 3.463, 9.901], [-4.371, 4.328, 9.901], [-7.371, 5.194, 9.901], [-9.12, -0.434, 9.901], [-12.12, 0.432, 9.901], [-1.372, 3.462, 9.901], [-14.367, 1.082, 7.001], [-3.62, 4.112, 7.001], [-6.619, 4.978, 7.001], [-8.369, -0.65, 7.001], [-11.368, 0.216, 7.001], [-3.745, 1.081, 7.0], [-6.744, 1.947, 7.0], [-9.744, 2.813, 7.0], [-12.743, 3.679, 7.0], [-0.746, 0.215, 7.0]]}, "structure_after_dft": {"cell_A": [[-1.25, 6.494, 0.0], [-13.747, -2.165, 0.0], [0.0, 0.0, 26.281]], "symbols": ["B", "N", "B", "N", "B", "N", "B", "N", "B", "N", "B", "N", "B", "N", "B", "N", "B", "N", "B", "N", "B", "N", "B", "N", "B", "N", "B", "N", "B", "N", "B", "N", "B", "N", "Sn", "Sn", "Sn", "Sn", "Sn", "Sn", "Sn", "Sn", "Sn", "Sn", "Sn", "Sn", "Sn", "Sn", "Sn", "Sn", "Sn", "Sn", "Sn", "Sn", "Sn", "Sn", "Sn", "Sn", "Sn", "Sn", "Sn", "Sn", "Sn", "Sn", "Sn", "Sn", "Sn", "Sn", "Sn", "Sn", "Sn", "Sn", "Sn", "Sn"], "positions_A": [[-13.534, 0.247, 19.312], [-13.534, 1.69, 19.316], [-14.783, 2.412, 19.32], [-14.783, 3.855, 19.331], [-11.035, 0.247, 19.31], [-11.035, 1.69, 19.314], [-12.284, 2.411, 19.318], [-12.284, 3.855, 19.331], [-13.534, 4.577, 19.323], [-13.534, 6.019, 19.312], [-8.534, 0.248, 19.315], [-8.534, 1.69, 19.321], [-9.785, 2.412, 19.315], [-9.785, 3.855, 19.322], [-11.034, 4.576, 19.32], [-11.034, 6.02, 19.314], [-6.035, 0.247, 19.319], [-6.035, 1.69, 19.331], [-7.285, 2.412, 19.319], [-7.285, 3.855, 19.313], [-8.535, 4.576, 19.313], [-8.535, 6.019, 19.316], [-3.536, 0.247, 19.318], [-3.536, 1.691, 19.33], [-4.785, 2.412, 19.323], [-4.786, 3.855, 19.314], [-6.036, 4.576, 19.31], [-6.036, 6.019, 19.315], [-1.037, 0.247, 19.319], [-1.037, 1.69, 19.318], [-2.286, 2.411, 19.319], [-2.286, 3.855, 19.318], [-3.536, 4.577, 19.315], [-3.536, 6.019, 19.32], [-0.184, 0.069, 15.739], [-3.187, 0.941, 15.736], [-6.187, 1.803, 15.74], [-9.184, 2.669, 15.745], [-12.181, 3.538, 15.736], [-5.044, 4.534, 15.554], [-8.043, 5.405, 15.549], [-9.795, -0.227, 15.548], [-12.793, 0.641, 15.553], [-2.047, 3.672, 15.55], [-14.37, 1.082, 12.833], [-3.623, 4.112, 12.833], [-6.622, 4.978, 12.833], [-8.372, -0.65, 12.833], [-11.371, 0.216, 12.833], [-3.748, 1.082, 12.832], [-6.747, 1.947, 12.832], [-9.746, 2.813, 12.832], [-12.746, 3.679, 12.832], [-0.749, 0.216, 12.832], [-14.994, 4.329, 9.859], [-2.996, 0.865, 9.859], [-5.996, 1.731, 9.859], [-8.995, 2.597, 9.859], [-11.994, 3.463, 9.859], [-4.371, 4.328, 9.858], [-7.371, 5.194, 9.858], [-9.12, -0.434, 9.858], [-12.12, 0.432, 9.858], [-1.372, 3.462, 9.858], [-14.367, 1.082, 6.98], [-3.62, 4.112, 6.98], [-6.619, 4.978, 6.98], [-8.369, -0.65, 6.98], [-11.368, 0.216, 6.98], [-3.745, 1.081, 6.98], [-6.744, 1.947, 6.98], [-9.744, 2.813, 6.98], [-12.743, 3.679, 6.98], [-0.746, 0.215, 6.98]]}}, {"contact_thickness": "5 planes", "contact_strains": [0.0109, -0.018], "area_A2": 91.97, "weight": 0.5, "values": {"electron_barrier_eV": 2.822, "hole_barrier_eV": 2.799, "work_function_of_slab_underside_eV": 4.259, "vacuum_level_change_on_adding_sheet_eV": -0.41, "rigid_work_of_separation_J_per_m2": 0.291, "spacing_between_outer_planes_A": 3.681}, "largest_force_eV_per_A": 0.019, "structure_from_learned_potential": {"cell_A": [[-1.25, 6.494, 0.0], [-13.747, -2.165, 0.0], [0.0, 0.0, 29.225]], "symbols": ["B", "N", "B", "N", "B", "N", "B", "N", "B", "N", "B", "N", "B", "N", "B", "N", "B", "N", "B", "N", "B", "N", "B", "N", "B", "N", "B", "N", "B", "N", "B", "N", "B", "N", "Sn", "Sn", "Sn", "Sn", "Sn", "Sn", "Sn", "Sn", "Sn", "Sn", "Sn", "Sn", "Sn", "Sn", "Sn", "Sn", "Sn", "Sn", "Sn", "Sn", "Sn", "Sn", "Sn", "Sn", "Sn", "Sn", "Sn", "Sn", "Sn", "Sn", "Sn", "Sn", "Sn", "Sn", "Sn", "Sn", "Sn", "Sn", "Sn", "Sn", "Sn", "Sn", "Sn", "Sn", "Sn", "Sn", "Sn", "Sn", "Sn", "Sn"], "positions_A": [[-13.565, 0.256, 22.214], [-13.563, 1.699, 22.213], [-14.812, 2.421, 22.22], [-14.812, 3.865, 22.219], [-11.063, 0.257, 22.218], [-11.064, 1.699, 22.214], [-12.314, 2.419, 22.217], [-12.313, 3.864, 22.22], [-13.562, 4.586, 22.219], [-13.563, 6.029, 22.214], [-8.562, 0.257, 22.224], [-8.564, 1.7, 22.218], [-9.816, 2.421, 22.217], [-9.814, 3.864, 22.216], [-11.063, 4.585, 22.222], [-11.062, 6.029, 22.224], [-6.064, 0.255, 22.22], [-6.064, 1.699, 22.222], [-7.314, 2.421, 22.218], [-7.315, 3.864, 22.212], [-8.566, 4.584, 22.217], [-8.564, 6.028, 22.219], [-3.567, 0.255, 22.218], [-3.565, 1.699, 22.222], [-4.814, 2.421, 22.225], [-4.815, 3.865, 22.222], [-6.066, 4.586, 22.216], [-6.065, 6.028, 22.214], [-1.067, 0.257, 22.214], [-1.067, 1.699, 22.212], [-2.316, 2.42, 22.22], [-2.315, 3.864, 22.223], [-3.564, 4.586, 22.222], [-3.566, 6.029, 22.216], [0.298, -0.086, 18.628], [-2.699, 0.786, 18.633], [-5.703, 1.653, 18.628], [-8.698, 2.514, 18.635], [-11.699, 3.381, 18.631], [-4.67, 4.417, 18.629], [-7.67, 5.286, 18.634], [-9.424, -0.348, 18.633], [-12.416, 0.517, 18.638], [-1.669, 3.55, 18.635], [-14.37, 1.082, 15.825], [-3.623, 4.112, 15.825], [-6.622, 4.978, 15.825], [-8.372, -0.65, 15.825], [-11.371, 0.216, 15.825], [-3.748, 1.082, 15.824], [-6.747, 1.947, 15.824], [-9.746, 2.813, 15.824], [-12.746, 3.679, 15.824], [-0.749, 0.216, 15.824], [-14.994, 4.329, 12.85], [-2.996, 0.865, 12.85], [-5.996, 1.731, 12.85], [-8.995, 2.597, 12.85], [-11.994, 3.463, 12.85], [-4.371, 4.328, 12.85], [-7.371, 5.194, 12.85], [-9.12, -0.434, 12.85], [-12.12, 0.432, 12.85], [-1.372, 3.462, 12.85], [-14.367, 1.082, 9.905], [-3.62, 4.112, 9.905], [-6.619, 4.978, 9.905], [-8.369, -0.65, 9.905], [-11.368, 0.216, 9.905], [-3.745, 1.081, 9.905], [-6.744, 1.947, 9.905], [-9.744, 2.813, 9.905], [-12.743, 3.679, 9.905], [-0.746, 0.215, 9.905], [-14.991, 4.328, 7.001], [-2.994, 0.865, 7.001], [-5.993, 1.731, 7.001], [-8.992, 2.597, 7.001], [-11.992, 3.462, 7.001], [-4.368, 4.328, 7.0], [-7.368, 5.194, 7.0], [-9.117, -0.434, 7.0], [-12.117, 0.432, 7.0], [-1.369, 3.462, 7.0]]}, "structure_after_dft": {"cell_A": [[-1.25, 6.494, 0.0], [-13.747, -2.165, 0.0], [0.0, 0.0, 29.225]], "symbols": ["B", "N", "B", "N", "B", "N", "B", "N", "B", "N", "B", "N", "B", "N", "B", "N", "B", "N", "B", "N", "B", "N", "B", "N", "B", "N", "B", "N", "B", "N", "B", "N", "B", "N", "Sn", "Sn", "Sn", "Sn", "Sn", "Sn", "Sn", "Sn", "Sn", "Sn", "Sn", "Sn", "Sn", "Sn", "Sn", "Sn", "Sn", "Sn", "Sn", "Sn", "Sn", "Sn", "Sn", "Sn", "Sn", "Sn", "Sn", "Sn", "Sn", "Sn", "Sn", "Sn", "Sn", "Sn", "Sn", "Sn", "Sn", "Sn", "Sn", "Sn", "Sn", "Sn", "Sn", "Sn", "Sn", "Sn", "Sn", "Sn", "Sn", "Sn"], "positions_A": [[-13.548, 0.264, 22.281], [-13.548, 1.707, 22.287], [-14.798, 2.428, 22.285], [-14.798, 3.872, 22.288], [-11.049, 0.264, 22.284], [-11.049, 1.707, 22.288], [-12.299, 2.428, 22.283], [-12.298, 3.872, 22.29], [-13.548, 4.593, 22.284], [-13.548, 6.036, 22.285], [-8.549, 0.264, 22.289], [-8.549, 1.707, 22.295], [-9.799, 2.429, 22.286], [-9.799, 3.872, 22.29], [-11.048, 4.593, 22.286], [-11.049, 6.036, 22.291], [-6.05, 0.264, 22.285], [-6.05, 1.707, 22.29], [-7.3, 2.429, 22.287], [-7.3, 3.872, 22.287], [-8.55, 4.593, 22.285], [-8.549, 6.036, 22.292], [-3.551, 0.264, 22.283], [-3.55, 1.707, 22.29], [-4.8, 2.428, 22.285], [-4.8, 3.872, 22.288], [-6.05, 4.593, 22.282], [-6.05, 6.036, 22.286], [-1.052, 0.264, 22.284], [-1.051, 1.707, 22.286], [-2.301, 2.429, 22.285], [-2.301, 3.872, 22.291], [-3.55, 4.594, 22.286], [-3.55, 6.036, 22.29], [0.156, -0.053, 18.607], [-2.842, 0.818, 18.619], [-5.843, 1.684, 18.604], [-8.838, 2.543, 18.613], [-11.843, 3.418, 18.609], [-4.593, 4.374, 18.599], [-7.586, 5.248, 18.605], [-9.347, -0.385, 18.599], [-12.334, 0.48, 18.605], [-1.592, 3.518, 18.599], [-14.37, 1.082, 15.745], [-3.623, 4.112, 15.745], [-6.622, 4.978, 15.745], [-8.372, -0.65, 15.745], [-11.371, 0.216, 15.745], [-3.748, 1.082, 15.744], [-6.747, 1.947, 15.744], [-9.746, 2.813, 15.744], [-12.746, 3.679, 15.744], [-0.749, 0.216, 15.744], [-14.994, 4.329, 12.802], [-2.996, 0.865, 12.802], [-5.996, 1.731, 12.802], [-8.995, 2.597, 12.802], [-11.994, 3.463, 12.802], [-4.371, 4.328, 12.801], [-7.371, 5.194, 12.801], [-9.12, -0.434, 12.801], [-12.12, 0.432, 12.801], [-1.372, 3.462, 12.801], [-14.367, 1.082, 9.869], [-3.62, 4.112, 9.869], [-6.619, 4.978, 9.869], [-8.369, -0.65, 9.869], [-11.368, 0.216, 9.869], [-3.745, 1.081, 9.868], [-6.744, 1.947, 9.868], [-9.744, 2.813, 9.868], [-12.743, 3.679, 9.868], [-0.746, 0.215, 9.868], [-14.991, 4.328, 6.961], [-2.994, 0.865, 6.961], [-5.993, 1.731, 6.961], [-8.992, 2.597, 6.961], [-11.992, 3.462, 6.961], [-4.368, 4.328, 6.96], [-7.368, 5.194, 6.96], [-9.117, -0.434, 6.96], [-12.117, 0.432, 6.96], [-1.369, 3.462, 6.96]]}}], "notes_on_the_results": {"notes": ["in the first cell, a second start, pressed to 2.2 Å from the contact, found no lower minimum close to it", "in the second cell, a second start, pressed to 2.2 Å from the contact, found no lower minimum close to it"]}, "run_times": ["starting structure from the learned potential PET-MAD, 2 runs (74 to 84 atoms): 57 to 59 s each on 16 vCPUs (AMD EPYC, Intel Xeon).", "r²SCAN+rVV10 relaxation in our DFT code, 4 runs (74 to 84 atoms): 459 to 1,464 s each on 16 vCPUs (AMD EPYC, Intel Xeon).", "r²SCAN+rVV10 single point in our DFT code, 2 runs (74 to 84 atoms): 71 to 85 s each on 60 vCPUs (AMD EPYC).", "r²SCAN+rVV10 single points on the whole and its two parts in our DFT code, 2 runs (74 to 84 atoms): 141 to 189 s each on 16 vCPUs (AMD EPYC)."]}